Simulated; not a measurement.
{"formula": "KTmCl4", "space_group": "C2/c", "property": "effective masses", "method": {"name": "r²SCAN+rVV10 without spin–orbit coupling or phonons, as the bare bands' conductivity masses, averaged over each edge's carriers at 300 K", "program": "Our DFT code and BoltzTraP2 26.3.1"}, "notes": ["A carrier's mass is the harmonic mean over directions.", "The distance to the next band is the least at one k-point, among the states within 0.1 eV of the edge.", "Real 4f levels, which are left out, can lie within the gap, and then take the place of a band edge.", "Values are capped at 50 mₑ. A heavier mass is only rough, and the interpolation's noise can make it far too light.", "Coordinates of k are in the reciprocal axes of the conventional cell.", "The remaining notes are on the crystal's structure and ground state.", "Tm is calculated as trivalent, with its 4f electrons held in the core, so their moment and levels are left out. Its PAW file is pslibrary's, regenerated with an added f projector that was set by agreement with VASP.", "Tm's empty 4f level may really lie below the conduction band, and narrow the gap.", "The gap in r²SCAN+rVV10 is usually too narrow, unless a real 4f level lies inside it."], "caution": "Some of these results are doubtful; see the notes after them.", "values": {"electron_mass_mₑ": 3.1, "electron_masses_by_direction_mₑ": {"at 4° from c": 1.4, "at 4° from the normal to the bc plane": 7.8, "along b": 8.4}, "electron_density_of_states_mass_mₑ": 5.8, "effective_density_of_conduction_states_at_300_K_per_cm3": 3.5e+20, "conduction_bottom_at": "near k = (0.24, 1, −0.42)", "distance_to_the_next_conduction_band_eV": 0.0, "hole_mass_mₑ": 3.1, "hole_masses_by_direction_mₑ": {"along a": 1.1, "along b": "over 50", "normal to the ab plane": "over 50"}, "hole_density_of_states_mass_mₑ": 11, "effective_density_of_valence_states_at_300_K_per_cm3": 8.9e+20, "valence_top_at": "Γ", "distance_to_the_next_valence_band_eV": 0.0}, "structure": {"cell": {"a": 7.424, "b": 17.262, "c": 6.318, "beta": 110.94}, "sites": [["K", "4e", 0, 0.183, 0.25], ["Tm", "4e", 0, 0.4299, 0.25], ["Cl", "8f", 0.207, 0.4536, 0.6738], ["Cl", "8f", 0.2371, 0.3296, 0.2237]], "relaxed_in": "r²SCAN+rVV10", "starting_structure": "a calculated one from the Alexandria database"}, "ground_state": {"method": "r²SCAN+rVV10", "program": "our DFT code", "energy_above_hull_meV_per_atom": 47, "magnetic_order_without_4f_moments": "none"}, "notes_on_the_results": {"notes": ["Holes, whose edge lies at Γ: 1.08 mₑ along a, 61 along b and 100 normal to the ab plane, with a harmonic mean of 3.14. Their density-of-states mass, with all bands and valleys, is 10.8 mₑ. At the edge's own wavevector, the next band lies 0.03 eV lower. Among the states within 0.1 eV of the edge, that vertical distance falls to zero."], "on_the_method": {"known_error": "We have no test on bands as narrow as its electrons' and holes', whose masses depend strongly on the functional, and whose real carriers often hop as small polarons."}}, "run_times": {"this_property": ["Our DFT code, r²SCAN+rVV10 single point with band energies, 5 runs (12 atoms, 24 k-points): from 7 s (bands at 54 k-points) to 20 s (bands at 288 k-points) on 16 vCPUs, summing to 69 s.", "Our DFT code, r²SCAN+rVV10 single point with band energies, 2 runs (12 atoms, 24 k-points): 10 s (bands at 2 k-points) and 16 s (bands at 9 k-points) on 4 vCPUs (Intel Xeon).", "BoltzTraP2, band interpolation and Boltzmann transport (12 atoms, 10 bands, 580 irreducible k-points): 28 s on 4 vCPUs (AMD EPYC).", "Together these used 22 vCPU-minutes."]}}